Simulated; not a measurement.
{"material": "amorphous SiO₂/largely crystalline HfO₂ with an oxide layer of 75% Ti and 25% V", "family": "dipole layers between amorphous silica and largely crystalline hafnia", "design": {"dopant": "V", "codopant": "Ti", "share": 75}, "added_cations_1e14_per_cm2": {"Ti": 5.44, "V": 1.81}, "method": "Learned potentials made this structure. NEP89 quenched the two films, and PET-MAD relaxed them, and then, with every mass set to 25 u, melted the middle of the stack at 5000 K, held it at 3200 K for 4.5 ps, cooled it to 1400 K in 9 ps and then to 100 K, and relaxed it. r²SCAN at 500 eV (PAW, Γ point, dipole correction) then relaxed it for up to 12 steps, towards 0.12 eV/Å. Atoms tagged 0 stayed where the potentials put them, and those tagged 2 moved as one body. The undoped stacks' and crystalline oxides' values were calculated beforehand in the DFT code, with the same PAW files. A threshold shift is the vacuum step of a blank, which is the same stack with a layer of HfO₂, less this stack's.", "check_against_measurements": "This method missed its check: for six elements, differences between mean shifts were 0.32 V off, where 0.25 was allowed and predicting no change gives 0.44. That supports a large change's direction, and not its size. The other quantities are unchecked. Measured with Ti alone, in other stacks: about +0.25 V for 1 nm of its oxide (Maeng et al., Applied Physics Letters 96, 082905, 2010). No measured shift was compared for V.", "limits": "There is no silicon channel, gate metal or fixed charge, and the layer was put at the interface by hand. The potentials have no explicit long-range electrostatics. PET-MAD's energies favour large dipoles more than r²SCAN's do, so it probably exaggerates differences between layers. The slab's free faces can set its gap. The melt's height is fixed by an assumed volume for each oxide, which the added thickness mostly repeats.", "note": "This is one small glass. Its step scatters from glass to glass by 0.6 to 1.2 V, depending on the layer, so only the mean of many is a prediction. A state's shares are as the DFT code divides it among the atoms, and another division would give other shares.", "zero_of_the_shifts": "The blank only adds HfO₂ to HfO₂, which should shift nothing, yet its vacuum step lies 0.26 ± 0.05 V from that of the stack with no layer, for an unknown cause. So the zero of these shifts is unsure by about that much, and those from the blank were mostly more negative than the measured ones. This layer's mean shift is negative from the blank and positive from the stack with no layer, so the calculation doesn't show which way it moves a threshold.", "threshold_shift_of_all_cells_V": {"mean": -0.18, "standard_error": 0.066, "cells": 126, "mean_from_the_stack_with_no_layer": 0.095}, "r2SCAN": {"vacuum_step_hafnia_less_silica_eV": -1.12, "slab_gap_eV": 2.554, "highest_filled_state_shares": {"O": 0.94, "Si": 0.0, "Hf": 0.06, "Ti": 0.0, "V": 0.0}, "lowest_empty_state_shares": {"O": 0.25, "Si": 0.0, "Hf": 0.01, "Ti": 0.12, "V": 0.62}, "threshold_shift_V": 0.386, "largest_force_left_eV_per_angstrom": 0.068, "dopants": {"Ti": {"effective_coordination_number": 4.31, "oxygen_bond_angstrom": 1.862, "share_of_its_oxygens_on_Si": 0.27, "share_of_its_oxygens_on_Hf": 0.62}, "V": {"effective_coordination_number": 3.72, "oxygen_bond_angstrom": 1.698, "share_of_its_oxygens_on_Si": 0.0, "share_of_its_oxygens_on_Hf": 0.5}}, "Si_O_Si_bridges": 44, "oxygens_on_one_Si": 8, "O_O_bonds": 0}, "structure_from_the_learned_potentials": {"cell_angstrom": [10.5, 10.5, 29.0], "elements": "O O Si O O O O O O O Si O O O Si Si O O Si Si O O Si Si O O Si O Si Si O Si Si Si Si Si O Si Si O Si O Si O O O O O Si O O O O O O Si O O O O O O O Si O O Si O O O O O O Hf Hf Hf O O O Hf O O O O O Hf O O O Hf Hf Hf O O O Hf O O O O O Hf O O O O O O O Hf O O O O Hf O Hf O O Hf Hf O O O Hf O O O O O Hf O Hf Hf Hf Hf O Hf O O O Hf O Hf O O O Ti O O O O O O O V O Ti O Ti Ti V O O O O Ti Ti O", "tags": "1010001011010010111101101000001110001111111110101111000010000010000101112211222121112211111212222121121221212212111112122111222222211112111222211111111111111111111111111", "positions_angstrom": [[8.527, 9.182, 9.913], [10.096, 2.97, 6.084], [0.905, 10.081, 11.458], [10.276, 7.886, 8.207], [8.275, 9.634, 7.564], [0.673, 5.413, 7.325], [7.702, 3.622, 10.338], [6.567, 9.819, 5.419], [1.111, 6.458, 9.828], [9.967, 10.477, 12.13], [7.968, 6.648, 6.433], [5.297, 4.746, 10.731], [10.433, 0.871, 7.628], [6.603, 4.826, 8.425], [5.861, 8.288, 13.176], [10.237, 1.318, 6.074], [8.9, 3.746, 15.579], [8.642, 2.208, 13.234], [7.592, 0.066, 9.902], [0.803, 7.004, 11.34], [8.426, 7.992, 5.577], [3.632, 2.805, 11.17], [2.239, 4.96, 13.369], [3.906, 7.888, 7.983], [0.289, 9.31, 15.112], [9.047, 0.356, 5.449], [1.273, 0.52, 8.459], [5.052, 3.951, 6.603], [8.095, 9.594, 5.951], [8.754, 8.41, 8.515], [1.567, 5.976, 12.335], [4.793, 9.566, 10.409], [3.439, 1.86, 9.858], [2.573, 0.771, 5.919], [4.541, 2.48, 7.054], [5.128, 10.182, 6.084], [1.306, 8.518, 11.675], [9.002, 1.275, 11.974], [8.197, 6.697, 12.054], [5.104, 9.071, 11.928], [6.755, 4.886, 10.034], [8.012, 6.95, 16.186], [4.69, 3.804, 11.887], [1.958, 1.836, 9.185], [4.619, 7.298, 16.365], [2.347, 10.496, 7.355], [6.112, 10.036, 9.582], [4.578, 6.407, 7.834], [8.804, 2.716, 9.57], [9.735, 2.173, 10.792], [7.442, 6.186, 10.702], [8.05, 1.368, 8.996], [7.896, 7.128, 8.002], [5.435, 1.147, 6.766], [3.135, 2.264, 6.258], [9.962, 4.317, 7.046], [7.607, 0.646, 11.416], [4.354, 2.448, 8.66], [2.32, 7.533, 7.744], [6.473, 6.124, 6.076], [8.878, 5.3, 6.323], [1.109, 0.936, 5.239], [4.1, 8.397, 9.514], [0.96, 6.769, 8.219], [9.624, 3.639, 8.493], [4.681, 8.892, 6.969], [5.628, 5.337, 7.226], [3.821, 0.362, 10.344], [3.78, 10.468, 5.16], [7.376, 7.967, 12.643], [5.921, 3.152, 12.712], [0.911, 10.16, 9.797], [5.745, 5.632, 21.83], [7.0, 2.13, 23.411], [0.785, 5.744, 19.642], [6.121, 2.008, 19.723], [8.468, 5.634, 22.016], [5.746, 2.13, 21.829], [5.708, 0.381, 23.786], [3.53, 7.17, 18.362], [5.706, 7.387, 23.785], [10.019, 8.843, 17.889], [2.515, 5.654, 14.832], [6.538, 4.773, 14.977], [0.453, 3.882, 23.777], [9.584, 7.382, 22.304], [10.242, 5.973, 17.879], [6.852, 8.843, 17.642], [4.607, 7.293, 20.174], [4.756, 2.091, 15.942], [0.738, 2.132, 19.659], [7.002, 9.129, 23.411], [0.379, 1.644, 15.143], [3.22, 2.133, 22.025], [5.748, 9.127, 21.827], [9.583, 3.882, 22.303], [0.454, 0.382, 23.778], [4.136, 3.967, 16.318], [8.47, 9.131, 22.017], [1.862, 7.562, 19.553], [1.495, 3.521, 13.333], [4.332, 7.385, 22.315], [5.94, 9.116, 14.604], [8.15, 7.38, 23.834], [2.895, 3.882, 23.837], [1.868, 10.218, 17.147], [5.707, 3.884, 23.786], [1.038, 3.94, 16.242], [8.147, 3.882, 23.829], [1.745, 9.131, 23.411], [4.582, 0.146, 16.518], [0.453, 7.382, 23.778], [4.737, 2.113, 18.109], [7.699, 5.411, 18.368], [6.126, 5.606, 19.802], [7.375, 2.471, 18.16], [3.39, 0.46, 18.411], [0.496, 5.626, 21.821], [7.056, 0.261, 19.81], [1.746, 5.63, 23.41], [7.002, 5.632, 23.41], [9.821, 7.376, 20.113], [4.619, 3.808, 20.167], [4.789, 5.556, 18.331], [9.583, 0.383, 22.305], [3.218, 9.135, 22.025], [2.894, 0.383, 23.84], [3.218, 5.634, 22.024], [0.493, 2.13, 21.823], [8.149, 0.381, 23.832], [4.334, 0.383, 22.316], [1.844, 3.944, 19.912], [8.486, 7.343, 18.15], [0.459, 9.235, 19.767], [5.973, 9.152, 19.685], [4.334, 3.884, 22.314], [2.251, 2.18, 18.208], [4.679, 5.688, 15.108], [7.151, 7.447, 19.743], [0.495, 9.127, 21.823], [8.466, 2.131, 22.017], [1.747, 2.132, 23.409], [2.892, 7.382, 23.838], [3.441, 3.855, 18.505], [9.713, 7.02, 11.616], [4.334, 9.048, 18.321], [1.861, 7.59, 16.692], [8.398, 3.744, 18.791], [7.178, 3.805, 20.225], [2.263, 5.506, 18.028], [10.018, 2.511, 17.915], [9.841, 3.863, 20.096], [1.844, 0.612, 12.334], [8.271, 5.578, 13.244], [3.841, 4.63, 13.033], [0.814, 9.038, 16.583], [6.506, 1.992, 15.096], [5.503, 9.007, 16.392], [5.111, 6.917, 13.595], [7.222, 3.158, 13.996], [8.423, 5.63, 15.101], [10.293, 2.86, 16.201], [9.921, 0.442, 20.172], [4.552, 0.429, 20.136], [3.298, 1.76, 14.603], [1.865, 0.216, 19.757], [1.751, 1.766, 13.782], [1.05, 5.899, 16.34], [10.277, 6.083, 15.159]]}, "structure_after_r2SCAN": {"cell_angstrom": [10.5, 10.5, 29.0], "elements": "O O Si O O O O O O O Si O O O Si Si O O Si Si O O Si Si O O Si O Si Si O Si Si Si Si Si O Si Si O Si O Si O O O O O Si O O O O O O Si O O O O O O O Si O O Si O O O O O O Hf Hf Hf O O O Hf O O O O O Hf O O O Hf Hf Hf O O O Hf O O O O O Hf O O O O O O O Hf O O O O Hf O Hf O O Hf Hf O O O Hf O O O O O Hf O Hf Hf Hf Hf O Hf O O O Hf O Hf O O O Ti O O O O O O O V O Ti O Ti Ti V O O O O Ti Ti O", "tags": "1010001011010010111101101000001110001111111110101111000010000010000101112211222121112211111212222121121221212212111112122111222222211112111222211111111111111111111111111", "positions_angstrom": [[8.521, 9.187, 9.9], [10.096, 2.97, 6.084], [0.911, 9.996, 11.371], [10.276, 7.886, 8.207], [8.275, 9.634, 7.564], [0.673, 5.413, 7.325], [7.748, 3.614, 10.345], [6.567, 9.819, 5.419], [1.145, 6.402, 9.79], [9.98, 10.376, 12.056], [7.968, 6.648, 6.433], [5.358, 4.706, 10.74], [10.433, 0.871, 7.628], [6.603, 4.826, 8.425], [5.923, 8.215, 13.013], [10.237, 1.318, 6.074], [8.893, 3.622, 15.334], [8.735, 2.129, 13.143], [7.577, 0.062, 9.833], [0.853, 6.961, 11.284], [8.426, 7.992, 5.577], [3.628, 2.778, 11.143], [2.269, 4.878, 13.241], [3.906, 7.888, 7.983], [0.236, 9.127, 14.728], [9.047, 0.356, 5.449], [1.273, 0.52, 8.459], [5.052, 3.951, 6.603], [8.095, 9.594, 5.951], [8.754, 8.41, 8.515], [1.64, 5.933, 12.236], [4.804, 9.559, 10.343], [3.433, 1.841, 9.835], [2.573, 0.771, 5.919], [4.541, 2.48, 7.054], [5.128, 10.182, 6.084], [1.37, 8.462, 11.619], [9.037, 1.179, 11.89], [8.239, 6.7, 11.918], [5.129, 9.039, 11.837], [6.794, 4.867, 10.016], [8.03, 6.919, 15.872], [4.738, 3.719, 11.84], [1.94, 1.825, 9.198], [4.579, 7.212, 16.072], [2.347, 10.496, 7.355], [6.107, 10.024, 9.494], [4.578, 6.407, 7.834], [8.809, 2.692, 9.54], [9.76, 2.076, 10.706], [7.475, 6.214, 10.573], [8.013, 1.381, 8.94], [7.896, 7.128, 8.002], [5.435, 1.147, 6.766], [3.135, 2.264, 6.258], [9.962, 4.317, 7.046], [7.607, 0.621, 11.354], [4.354, 2.448, 8.66], [2.32, 7.533, 7.744], [6.473, 6.124, 6.076], [8.878, 5.3, 6.323], [1.109, 0.936, 5.239], [4.085, 8.382, 9.505], [0.96, 6.769, 8.219], [9.624, 3.639, 8.493], [4.681, 8.892, 6.969], [5.628, 5.337, 7.226], [3.839, 0.349, 10.291], [3.78, 10.468, 5.16], [7.453, 7.985, 12.496], [5.917, 3.0, 12.664], [0.908, 10.084, 9.727], [5.688, 5.484, 21.453], [6.943, 1.982, 23.034], [0.735, 5.586, 19.294], [6.077, 1.873, 19.364], [8.411, 5.486, 21.639], [5.689, 1.982, 21.452], [5.651, 0.233, 23.409], [3.472, 7.048, 18.024], [5.649, 7.239, 23.408], [9.975, 8.722, 17.528], [2.537, 5.571, 14.695], [6.584, 4.629, 14.833], [0.396, 3.734, 23.4], [9.527, 7.234, 21.927], [10.187, 5.833, 17.547], [6.813, 8.734, 17.361], [4.551, 7.137, 19.806], [4.803, 1.954, 15.643], [0.69, 1.971, 19.304], [6.945, 8.981, 23.034], [0.416, 1.482, 14.889], [3.163, 1.985, 21.648], [5.691, 8.979, 21.45], [9.526, 3.734, 21.926], [0.397, 0.234, 23.401], [4.135, 3.807, 16.001], [8.413, 8.983, 21.64], [1.798, 7.421, 19.218], [1.497, 3.469, 13.156], [4.275, 7.237, 21.938], [5.974, 9.06, 14.409], [8.092, 7.232, 23.457], [2.838, 3.734, 23.46], [1.809, 10.124, 16.739], [5.65, 3.736, 23.409], [1.018, 3.808, 15.986], [8.09, 3.734, 23.452], [1.688, 8.983, 23.034], [4.508, 0.032, 16.198], [0.396, 7.234, 23.401], [4.687, 1.978, 17.769], [7.63, 5.295, 17.988], [6.063, 5.474, 19.426], [7.323, 2.339, 17.795], [3.332, 0.328, 18.044], [0.439, 5.478, 21.444], [7.009, 0.137, 19.481], [1.689, 5.482, 23.033], [6.944, 5.484, 23.034], [9.75, 7.236, 19.739], [4.576, 3.685, 19.79], [4.744, 5.43, 17.937], [9.526, 0.235, 21.928], [3.161, 8.987, 21.648], [2.837, 0.235, 23.463], [3.162, 5.486, 21.647], [0.436, 1.982, 21.446], [8.092, 0.233, 23.456], [4.277, 0.235, 21.939], [1.795, 3.793, 19.552], [8.45, 7.231, 17.867], [0.421, 9.09, 19.399], [5.924, 9.033, 19.342], [4.277, 3.736, 21.937], [2.196, 2.037, 17.858], [4.734, 5.561, 14.896], [7.092, 7.306, 19.427], [0.438, 8.979, 21.446], [8.409, 1.983, 21.64], [1.69, 1.984, 23.032], [2.835, 7.234, 23.461], [3.389, 3.714, 18.142], [9.764, 6.995, 11.526], [4.273, 8.923, 17.993], [1.801, 7.493, 16.403], [8.334, 3.625, 18.427], [7.138, 3.68, 19.859], [2.22, 5.382, 17.708], [9.971, 2.331, 17.583], [9.789, 3.73, 19.721], [1.872, 0.56, 12.145], [8.232, 5.529, 13.045], [3.888, 4.567, 12.968], [0.757, 8.925, 16.212], [6.628, 1.787, 14.971], [5.449, 8.907, 16.137], [5.243, 6.802, 13.403], [7.286, 2.996, 13.906], [8.422, 5.546, 14.877], [10.292, 2.715, 15.907], [9.875, 0.295, 19.797], [4.503, 0.298, 19.768], [3.368, 1.666, 14.287], [1.819, 0.056, 19.387], [1.781, 1.704, 13.569], [1.031, 5.783, 16.054], [10.286, 5.934, 14.835]]}, "run_times": ["melt and quench of 2 cells with the learned potential PET-MAD, 64 runs (169 atoms): 1,965 to 6,290 s each on 4 vCPUs (AMD EPYC, Intel Xeon).", "r²SCAN relaxation, 128 runs (169 atoms): 113 to 1,026 s each on 16 vCPUs (AMD EPYC, Intel Xeon).", "HSE06 single point, 4 runs (169 atoms): 698 to 1,092 s each on 16 vCPUs (AMD EPYC, Intel Xeon)."]}